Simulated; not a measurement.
{"formula": "InGaP2", "space_group": "I-42d", "property": "Bader charges", "method": {"name": "r²SCAN, with Bader's analysis of the density", "program": "our DFT code", "known_error": "In our tests on over 100 crystals, our DFT code's and VASP's mean charges of an element differed by 0.01 e in the median, and by about 0.3 e at most, in perchlorates, where our DFT code's match a calculation with all the electrons."}, "notes": ["A Bader charge is not an oxidation state: in a salt it's usually smaller, and in an alloy it also counts how the atoms share the space.", "Our own script averages the atoms' charges, and gives any maximum of the density on a bond between two like atoms of a non-metal or metalloid to those atoms.", "The remaining notes are on the crystal's structure and ground state.", "The gap in r²SCAN is typically 20 to 30% too narrow, by our tests."], "caution": "The crystal's structure or ground state is in some doubt; see the notes after the results.", "structure": {"cell": {"a": 5.69, "c": 11.279}, "sites": [["In", "4a", 0, 0, 0], ["Ga", "4b", 0, 0, 0.5], ["P", "8d", 0.2771, 0.25, 0.125]], "relaxed_in": "r²SCAN", "starting_structure": "a calculated one from the Alexandria database"}, "values": {"mean_charges_e": {"In": 0.96, "Ga": 0.92, "P": -0.94}, "mean_basin_volumes_Å3": {"In": 21.0, "Ga": 15.1, "P": 27.6}}, "ground_state": {"method": "r²SCAN", "program": "our DFT code", "energy_above_hull_meV_per_atom": 12, "magnetic_order": "none"}, "notes_on_the_results": {"notes": ["The remaining notes are on the crystal's structure and ground state.", "Learned potentials relaxed some other structures of this formula and put them higher, and DFT didn't calculate them, so one may still be lower."]}, "run_times": {"this_property": ["Our DFT code, r²SCAN single point with Bader charges (8 atoms, 200 k-points): 19 s on 4 vCPUs (Intel Xeon)."]}}